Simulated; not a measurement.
{"formula": "Na2PbHf3O8", "space_group": "R3m", "property": "orbital make-up of the electronic states", "method": {"name": "r²SCAN, with Löwdin's projections of the states", "program": "our DFT code", "known_error": "In our tests on 61 crystals, our DFT code and VASP agreed within 0.05 eV on a centre and 1 point on a share nine times in ten, but another choice of orbitals often changes a share by 10 to 60% of itself, and typically moves a centre by 0.1 eV, or by 0.3 for an early metal's d and 0.7 for a metal's p."}, "notes": ["Our DFT code projects the states on free atoms' orbitals, made orthogonal by Löwdin's method, and our own script averages over energy, so counts and shares are approximate.", "A shell's centre is the mean energy of the middle 80% of its filled states, over all its element's atoms, and its marks are the means around their 10% and 90% points. Its count includes its share of the bonds, so a formally empty shell has one too.", "What a shell has below the lowest energy that is counted, as in the 2s bands of N, O and F, is left out, so its count can be short.", "Energies are from the valence-band top, and states are counted down to −12 eV, or −17 for Pb 6s. A shell may have gaps between its marks, so its centre is a mean and needn't be a level. Weight in a distant band can pull a mark far out, and the centre too.", "The shares of the highest filled and the lowest empty state are means over any states that are degenerate with them. Those within 0.3 eV can differ, since a flatter band nearby can outweigh that state.", "The rest of the states lies in shells that aren't named, such as most elements' outer s, or in no orbital, as between the atoms. Most metals' empty p shells aren't projected on, so their neighbours' counts and shares take in part of that weight.", "These states are calculated without spin–orbit coupling, which would split Hf 5d and Pb 6p.", "The remaining notes are on the crystal's structure and ground state.", "The gap in r²SCAN is typically 20 to 30% too narrow, by our tests.", "With spin–orbit coupling a gap in r²SCAN is usually too narrow, so it needn't be nearer the real one than the gap without."], "values": {"filled_shells": {"Pb 6s": {"electrons_per_atom": 1.8, "centre_eV": -5.52, "lower_mark_eV": -7.4, "upper_mark_eV": -0.3}, "Pb 6p": {"electrons_per_atom": 1.0, "centre_eV": -3.21, "lower_mark_eV": -4.8, "upper_mark_eV": -0.9}, "Hf 5d": {"electrons_per_atom": 1.7, "centre_eV": -3.71, "lower_mark_eV": -4.9, "upper_mark_eV": -2.1}, "O 2p": {"electrons_per_atom": 5.0, "centre_eV": -2.74, "lower_mark_eV": -4.5, "upper_mark_eV": -1.2}}, "shares_within_0.3_eV_of_the_valence_band_top_percent": {"O 2p": 66, "Pb 6s": 22, "Pb 6p": 5, "Hf 5d": 3, "the rest": 4}, "shares_within_0.3_eV_of_the_conduction_band_bottom_percent": {"Hf 5d": 52, "Pb 6p": 20, "O 2p": 11, "the rest": 16}, "shares_of_the_highest_filled_state_percent": {"O 2p": 69, "Pb 6s": 23, "Hf 5d": 2, "Pb 6p": 2, "the rest": 4}, "shares_of_the_lowest_empty_state_percent": {"Hf 5d": 74, "Pb 6p": 11, "O 2p": 9, "the rest": 6}}, "structure": {"cell": {"a": 6.437, "c": 17.432}, "sites": [["Na", "3a", 0, 0, 0], ["Na", "3a", 0, 0, 0.3799], ["Pb", "3a", 0, 0, 0.6211], ["Hf", "9b", 0.169, 0.831, 0.8314], ["O", "3a", 0, 0, 0.2304], ["O", "3a", 0, 0, 0.7755], ["O", "9b", 0.1489, 0.8511, 0.1043], ["O", "9b", 0.1827, 0.8173, 0.5631]], "relaxed_in": "r²SCAN", "starting_structure": "a calculated one from the Alexandria database"}, "ground_state": {"method": "r²SCAN", "program": "our DFT code", "energy_above_hull_meV_per_atom": 85, "magnetic_order": "none"}, "run_times": {"this_property": ["Our DFT code, r²SCAN single point with density of states (14 atoms, 5×5×5 k-mesh, 11×11×11 k-mesh for the density of states): 35 s on 16 vCPUs (AMD EPYC)."]}}